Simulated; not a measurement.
{"material": "amorphous SiO₂ on GaN", "family": "amorphous insulators on GaN and silicon carbide", "design": {"channel": "GaN", "host": "Si", "guest": null, "share": 0.1, "nitrogen": 0}, "what": "one cell of amorphous SiO₂", "formula": "O78Si39", "method": "Quenched from the melt with the learned potential PET-MAD, which also gave the vibrations, and relaxed with its cell in r²SCAN (our DFT code). The gap with vibrations is from one snapshot, so its difference from the gap at rest is noisy. A gap is at Γ. It passes over one filled level for every 20 anions, and up to as many empty ones that are spread over fewer than ten atoms. The optical permittivity is from r²SCAN in VASP.", "check_against_measurements": {"summary": "Barriers for holes were compared with 18 photoemission values from three groups, mostly of simple oxides on GaN. A change of insulator within one group's values was 0.63 eV off, against 1.03 eV for predicting no change, but among the metal oxides alone it was hardly better than predicting no change. Barriers for electrons failed the same check (1.6 eV off, no better than no change), and oxynitrides, the interface's own dipole and the other properties are unchecked.", "properties": {"barrier for holes": {"bar": "missed, with an error in a change of 0.63 eV, where 0.5 was allowed and predicting no change gives 1.03", "least_change_taken_as_resolved": "0.65 eV"}}, "failed": {"barrier for electrons": "an error in a change of 1.63 eV, against a bar of 0.50 and 1.60 for predicting no change"}}, "caveats": ["The hybrid's gaps of these glasses can miss those of real films by about 2 eV either way. Silica's is 9.9 eV against a measured 8.9 (Afanas'ev and Stesmans, 2000), and MgO's barriers on GaN are 2.3 eV for holes and 0.1 for electrons, against a measured 1.2 and 2.8 (Supardan and colleagues, 2019)."], "caution": "Some of these results are doubtful; see the notes after them.", "quench_ps": 13.8, "partly_crystallised": false, "density_g_cm3": 2.283, "optical_permittivity_zz": 2.16, "gap_ev": {"r2scan": 5.414, "hse06": 6.527, "dielectric_dependent_pbe0": 9.574, "dielectric_dependent_pbe0_with_vibrations": 9.068}, "cations": {"Si": {"anions_around": 4.026, "median_bond_angstrom": 1.619}}, "largest_force_left_ev_angstrom": 0.049, "structure_from_learned_potential": {"lattice_angstrom": [[11.924, 0.0, 0.0], [0.0, 11.924, 0.0], [0.0, 0.0, 11.924]], "sites_fractional": [["O", 0.0651, 0.4794, 0.6776], ["Si", 0.1908, 0.5029, 0.9724], ["O", 0.6596, 0.6935, 0.0839], ["O", 0.7727, 0.8112, 0.3896], ["Si", 0.3972, 0.776, 0.7937], ["O", 0.8899, 0.633, 0.0746], ["Si", 0.1232, 0.7746, 0.5384], ["O", 0.7664, 0.324, 0.2549], ["Si", 0.6358, 0.3604, 0.2337], ["O", 0.3654, 0.2444, 0.9108], ["O", 0.4196, 0.6504, 0.8334], ["Si", 0.7676, 0.9558, 0.1347], ["O", 0.2395, 0.9427, 0.0728], ["Si", 0.0061, 0.6127, 0.3903], ["O", 0.0534, 0.873, 0.5957], ["O", 0.8805, 0.6188, 0.4408], ["Si", 0.984, 0.5513, 0.1327], ["Si", 0.3551, 0.853, 0.58], ["O", 0.4467, 0.8979, 0.4976], ["Si", 0.3821, 0.4597, 0.4923], ["O", 0.1023, 0.5496, 0.065], ["O", 0.5226, 0.8451, 0.192], ["O", 0.6565, 0.6273, 0.4392], ["O", 0.8983, 0.0185, 0.8299], ["O", 0.8241, 0.2141, 0.5074], ["Si", 0.8438, 0.7488, 0.8123], ["O", 0.4456, 0.6885, 0.0564], ["O", 0.2897, 0.154, 0.6921], ["Si", 0.0628, 0.5955, 0.7528], ["O", 0.8139, 0.8477, 0.7202], ["O", 0.5052, 0.0985, 0.824], ["Si", 0.7141, 0.1849, 0.5851], ["O", 0.3534, 0.1891, 0.3169], ["O", 0.4122, 0.0972, 0.5149], ["O", 0.7752, 0.6367, 0.2562], ["O", 0.4606, 0.0672, 0.1756], ["O", 0.6094, 0.139, 0.5179], ["Si", 0.6854, 0.3493, 0.9959], ["Si", 0.5556, 0.5713, 0.3667], ["O", 0.1496, 0.2668, 0.2942], ["O", 0.4957, 0.3162, 0.7615], ["O", 0.6168, 0.5001, 0.722], ["Si", 0.2645, 0.2762, 0.3683], ["Si", 0.0864, 0.0053, 0.6146], ["O", 0.1853, 0.1582, 0.0248], ["Si", 0.9251, 0.955, 0.9466], ["Si", 0.5302, 0.0174, 0.5166], ["O", 0.7415, 0.6564, 0.8339], ["O", 0.2728, 0.4926, 0.5713], ["O", 0.3805, 0.7476, 0.6621], ["O", 0.2957, 0.0308, 0.883], ["O", 0.1908, 0.0379, 0.5325], ["Si", 0.7903, 0.9841, 0.7548], ["O", 0.0518, 0.9794, 0.9863], ["O", 0.2479, 0.8075, 0.5085], ["Si", 0.141, 0.0378, 0.0711], ["Si", 0.4364, 0.5993, 0.9554], ["O", 0.9563, 0.2236, 0.1849], ["O", 0.5505, 0.2555, 0.234], ["O", 0.7333, 0.4377, 0.9024], ["O", 0.952, 0.6671, 0.7728], ["Si", 0.7426, 0.9444, 0.384], ["Si", 0.1431, 0.5221, 0.5735], ["O", 0.8123, 0.8278, 0.146], ["Si", 0.4326, 0.1953, 0.2081], ["Si", 0.0521, 0.1729, 0.2652], ["O", 0.1001, 0.0635, 0.1985], ["O", 0.3215, 0.9407, 0.682], ["O", 0.4981, 0.8635, 0.8128], ["O", 0.5264, 0.6408, 0.256], ["O", 0.769, 0.0006, 0.2617], ["O", 0.5947, 0.4468, 0.3288], ["O", 0.443, 0.5696, 0.4423], ["O", 0.1274, 0.6596, 0.6306], ["Si", 0.3193, 0.9247, 0.9646], ["Si", 0.5689, 0.3813, 0.6693], ["O", 0.0145, 0.5958, 0.258], ["O", 0.7642, 0.0889, 0.6726], ["O", 0.6457, 0.9812, 0.082], ["O", 0.6153, 0.964, 0.417], ["O", 0.9292, 0.4297, 0.1404], ["Si", 0.7853, 0.6972, 0.1353], ["O", 0.1427, 0.5672, 0.8573], ["Si", 0.9087, 0.1119, 0.4818], ["Si", 0.4906, 0.2278, 0.8625], ["O", 0.2988, 0.8164, 0.8837], ["Si", 0.5178, 0.9597, 0.1184], ["O", 0.0664, 0.729, 0.426], ["Si", 0.5401, 0.7179, 0.1478], ["O", 0.6815, 0.9723, 0.8352], ["O", 0.3557, 0.2665, 0.1194], ["O", 0.9946, 0.1359, 0.3808], ["O", 0.9832, 0.0862, 0.5925], ["Si", 0.6628, 0.5404, 0.845], ["O", 0.3266, 0.3975, 0.3829], ["O", 0.8534, 0.0107, 0.0474], ["Si", 0.8613, 0.3136, 0.1564], ["O", 0.193, 0.367, 0.9805], ["O", 0.1259, 0.0166, 0.7439], ["O", 0.7952, 0.2815, 0.0415], ["O", 0.4787, 0.3995, 0.5666], ["Si", 0.2911, 0.1314, 0.5562], ["O", 0.8368, 0.9992, 0.4637], ["O", 0.6347, 0.4129, 0.1072], ["Si", 0.5581, 0.9808, 0.7794], ["O", 0.5909, 0.2628, 0.9494], ["O", 0.6776, 0.3051, 0.6402], ["Si", 0.7698, 0.6776, 0.3856], ["O", 0.4457, 0.9321, 0.0085], ["O", 0.3226, 0.5313, 0.9863], ["O", 0.5571, 0.5404, 0.934], ["Si", 0.2746, 0.2591, 0.0092], ["O", 0.5652, 0.9805, 0.6463], ["O", 0.2411, 0.2432, 0.4977], ["Si", 0.2596, 0.0376, 0.7554], ["O", 0.0795, 0.5159, 0.4556], ["O", 0.8911, 0.8212, 0.9205]]}, "structure_after_r2scan": {"lattice_angstrom": [[11.748, 0.071, 0.008], [0.071, 11.777, -0.199], [0.008, -0.199, 12.32]], "sites_fractional": [["O", 0.0626, 0.4747, 0.6734], ["Si", 0.1871, 0.5044, 0.9678], ["O", 0.654, 0.6893, 0.0905], ["O", 0.7835, 0.8095, 0.3832], ["Si", 0.4007, 0.774, 0.7914], ["O", 0.8911, 0.6325, 0.0808], ["Si", 0.1194, 0.7699, 0.5411], ["O", 0.7676, 0.3313, 0.2452], ["Si", 0.6346, 0.365, 0.223], ["O", 0.369, 0.247, 0.9208], ["O", 0.4317, 0.6525, 0.8357], ["Si", 0.7663, 0.9577, 0.1416], ["O", 0.2445, 0.9442, 0.0643], ["Si", 0.0073, 0.6045, 0.3889], ["O", 0.0487, 0.8737, 0.5941], ["O", 0.8776, 0.609, 0.4327], ["Si", 0.9891, 0.552, 0.1342], ["Si", 0.3571, 0.8424, 0.5848], ["O", 0.451, 0.885, 0.5063], ["Si", 0.3845, 0.4629, 0.4971], ["O", 0.1053, 0.5582, 0.063], ["O", 0.5114, 0.8511, 0.1835], ["O", 0.6515, 0.6347, 0.4304], ["O", 0.8957, 0.0253, 0.8445], ["O", 0.823, 0.2163, 0.514], ["Si", 0.8427, 0.7512, 0.8196], ["O", 0.4391, 0.6852, 0.057], ["O", 0.2922, 0.1523, 0.6875], ["Si", 0.059, 0.5903, 0.7518], ["O", 0.8164, 0.8499, 0.7311], ["O", 0.4986, 0.1035, 0.812], ["Si", 0.7172, 0.1811, 0.5933], ["O", 0.3577, 0.1901, 0.3142], ["O", 0.416, 0.0894, 0.5123], ["O", 0.7725, 0.6322, 0.2534], ["O", 0.4494, 0.0731, 0.1601], ["O", 0.6151, 0.1298, 0.5257], ["Si", 0.6907, 0.3493, 0.9917], ["Si", 0.548, 0.5785, 0.3609], ["O", 0.149, 0.2669, 0.3024], ["O", 0.4858, 0.3245, 0.7646], ["O", 0.6202, 0.5004, 0.7301], ["Si", 0.2663, 0.2733, 0.3734], ["Si", 0.0871, 0.0062, 0.6111], ["O", 0.1869, 0.1608, 0.0302], ["Si", 0.923, 0.9595, 0.9548], ["Si", 0.5345, 0.0077, 0.5205], ["O", 0.74, 0.6596, 0.8426], ["O", 0.2723, 0.4955, 0.5735], ["O", 0.3822, 0.7379, 0.6649], ["O", 0.292, 0.0333, 0.8769], ["O", 0.1953, 0.0295, 0.5327], ["Si", 0.7926, 0.989, 0.7635], ["O", 0.0523, 0.9832, 0.9901], ["O", 0.2479, 0.7964, 0.5161], ["Si", 0.1437, 0.04, 0.0731], ["Si", 0.4371, 0.5993, 0.9526], ["O", 0.9577, 0.2217, 0.1869], ["O", 0.5519, 0.2567, 0.2245], ["O", 0.7413, 0.4388, 0.9049], ["O", 0.9489, 0.666, 0.7754], ["Si", 0.7459, 0.943, 0.3831], ["Si", 0.139, 0.5188, 0.5726], ["O", 0.8081, 0.8271, 0.1497], ["Si", 0.429, 0.2014, 0.2038], ["Si", 0.0525, 0.1726, 0.2673], ["O", 0.1061, 0.0629, 0.1992], ["O", 0.3227, 0.9357, 0.683], ["O", 0.5003, 0.865, 0.8069], ["O", 0.5127, 0.651, 0.2579], ["O", 0.7658, 0.0024, 0.2664], ["O", 0.5882, 0.454, 0.3149], ["O", 0.4408, 0.5716, 0.4428], ["O", 0.1194, 0.6573, 0.6308], ["Si", 0.3205, 0.9284, 0.9552], ["Si", 0.5659, 0.3835, 0.6764], ["O", 0.0202, 0.5897, 0.2597], ["O", 0.774, 0.0886, 0.6778], ["O", 0.6449, 0.9846, 0.0871], ["O", 0.6162, 0.9547, 0.4189], ["O", 0.9388, 0.427, 0.1342], ["Si", 0.7819, 0.6949, 0.1392], ["O", 0.1354, 0.5604, 0.8549], ["Si", 0.9104, 0.115, 0.4796], ["Si", 0.4897, 0.233, 0.8592], ["O", 0.2986, 0.8166, 0.8769], ["Si", 0.5129, 0.9625, 0.1098], ["O", 0.0642, 0.7224, 0.4307], ["Si", 0.5311, 0.7187, 0.1488], ["O", 0.6788, 0.9832, 0.8364], ["O", 0.3497, 0.2787, 0.1247], ["O", 0.9909, 0.1368, 0.3771], ["O", 0.9892, 0.0943, 0.5847], ["Si", 0.6659, 0.5401, 0.8503], ["O", 0.3286, 0.3949, 0.3927], ["O", 0.8542, 0.012, 0.0589], ["Si", 0.8655, 0.3142, 0.1515], ["O", 0.1881, 0.368, 0.981], ["O", 0.1239, 0.0213, 0.7372], ["O", 0.8007, 0.28, 0.0386], ["O", 0.4821, 0.4065, 0.5724], ["Si", 0.294, 0.1259, 0.5555], ["O", 0.8395, 0.0001, 0.4621], ["O", 0.6337, 0.4125, 0.1001], ["Si", 0.5578, 0.9831, 0.7743], ["O", 0.5984, 0.2632, 0.9372], ["O", 0.6738, 0.3002, 0.6516], ["Si", 0.7698, 0.675, 0.3795], ["O", 0.45, 0.9339, 0.9967], ["O", 0.321, 0.5309, 0.9718], ["O", 0.5589, 0.5358, 0.9365], ["Si", 0.2739, 0.2639, 0.0139], ["O", 0.5723, 0.9745, 0.6462], ["O", 0.2433, 0.2362, 0.4964], ["Si", 0.2598, 0.0387, 0.7517], ["O", 0.0786, 0.5082, 0.4563], ["O", 0.89, 0.8243, 0.9261]]}, "notes_on_the_results": {"known_limit": "Against 12 measured cases on GaN and SiC, ten of this method's conduction edges were within about 0.8 eV, as often high as low. MgO's was about 3 eV too low, and that of an oxide of Al and Ti 1.5 eV too high. So a change in the barrier for electrons between insulators was no better than predicting none. "}, "run_times": ["r²SCAN and HSE06 on the channel's crystal in our DFT code (4 atoms): 11 s on 16 vCPUs (Intel Xeon).", "melt, quench and vibrations of the glass with PET-MAD, 6 runs (117 atoms): 2,438 to 2,602 s each on 4 vCPUs (AMD EPYC).", "r²SCAN relaxation of the glass in our DFT code, 6 runs (117 atoms): 114 to 294 s each on 16 vCPUs (AMD EPYC, Intel Xeon).", "levels of the glass in our DFT code, once with HSE06 and twice with dielectric-dependent PBE0, 6 runs (117 atoms): 205 to 374 s each on 16 vCPUs (AMD EPYC, Intel Xeon).", "melt and quench of the insulator on the channel with PET-MAD, 10 runs (297 atoms): 925 to 2,233 s each on 16 vCPUs (AMD EPYC, Intel Xeon).", "r²SCAN relaxation of the stack in our DFT code, 10 runs (387 atoms): 253 to 471 s each on 16 vCPUs (AMD EPYC)."]}